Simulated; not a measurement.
{"material": "amorphous Zn₇₉In₂₁ oxide", "family": "amorphous oxide semiconductors", "design": {"base": "Zn", "second": "In", "second_percent": 21, "third": null, "third_percent": 0, "fourth": null, "fourth_percent": 0}, "nominal_atomic_percent": {"In": 9.98, "O": 52.49, "Zn": 37.53}, "method": "One cell of this glass, which learned potentials quenched from the melt and DFT then relaxed. One cell's values scatter about the glass's. Springs kept the hot anions from pairing. So fast a quench leaves more disorder than a real glass has, and the composition may really crystallise or unmix. VASP then calculated the cells in r²SCAN+rVV10 at one k-point, without spin. A cell counts as relaxed if no force is over 0.15 eV/Å. A learned potential proposes how the ions follow a strain or a field, and directions in which it slides are pinned. That can leave one cell's modulus a fifth too high. The moduli are Voigt's averages, an upper bound. Neighbours are counted within 1.32 times the cation's usual distance to its three nearest anions, and their means are over the cations. The mean bond length averages each kind of bond's median. The formation energy is from the elements' crystals and molecules, whose runs had their own cutoff and k-meshes, with no correction. The electrons' responses are plain r²SCAN's. ε∞ is from our DFT code, by perturbation theory on a 3×3×3 mesh, with the cells as VASP had relaxed them. The ions' part of κ is VASP's, with Born charges from a finite field at one k-point. The spectrum is VASP's, of independent electrons on a 3×3×3 mesh, with the empty bands raised by HSE06's shift. Tauc's line is fitted where α is 30,000 to 200,000 per cm, and no gap is given where it ends well below the cells' lowest transitions. The index is at 633 nm, from our DFT code's ε∞, with that spectrum's dispersion.", "check_against_measurements": {"summary": "Against measurements on dense films and bulk glasses of oxides and oxynitrides, this method's mean error, and its root-mean-square error in a change, were: density 1% low and 5% (45 cases); Young's modulus 18% low and 21% (29 cases); index 1% high and 3% (34 cases); dielectric constant κ 3% low and 37% (76 cases); Tauc gap 13% low and 23% (31 cases, and 1 with no value). Over amorphous materials of all sorts, they were 1% high and 2% for 50 bond lengths, and 1% high and 13% for 53 coordination numbers. No formation energy or thermal conductivity was compared. Those cases had ε∞ from VASP's finite field at one k-point, so the index and κ with our DFT code's ε∞ haven't been compared with measurements.", "properties": {"density": {"bar": "met", "least_change_taken_as_resolved": "12%"}, "Young's modulus": {"bar": "missed, with an error in a change of 21% (23% among films), against a bar of 11% and 64% for predicting no change", "least_change_taken_as_resolved": "26%"}, "refractive index": {"bar": "missed, with an error in a change of 4.1% among films, against a bar of 3.5% and 19% for predicting no change", "least_change_taken_as_resolved": "7%"}, "dielectric constant κ": {"bar": "missed, with an error in a change of 37% (45% among films), against a bar of 15% and 90% for predicting no change", "least_change_taken_as_resolved": "57%"}, "mean bond length": {"bar": "missed, with an error in a change of 2.7% among films, against a bar of 2% and 22% for predicting no change", "least_change_taken_as_resolved": "4%"}, "mean coordination number": {"bar": "missed, with an error in a change of 13% (15% among films), against a bar of 10% and 69% for predicting no change", "least_change_taken_as_resolved": "17%"}}}, "atoms_in_the_cell": {"In": 10, "O": 53, "Zn": 38}, "density_g_per_cm3": 5.86, "youngs_modulus_gpa": 89.258, "mean_coordination": 4.25, "mean_bond_length_angstrom": 2.015, "formation_energy_ev_per_atom": -1.578, "static_dielectric_constant": 13.575, "refractive_index": 2.209, "bulk_modulus_gpa": 100.685, "shear_modulus_gpa": 33.004, "electronic_dielectric_constant": 4.452, "hse06_gap_between_levels_at_gamma_ev": 2.226, "failures": [], "structure_from_the_learned_potential": {"cubic_cell_side_angstrom": 10.862, "positions_angstrom": {"In": [[0.518, 4.227, 4.186], [2.543, 1.311, 4.026], [6.848, 7.818, 6.46], [8.195, 5.796, 3.574], [7.793, 7.562, 0.844], [6.528, 6.303, 9.223], [8.789, 4.347, 6.459], [3.574, 4.424, 4.691], [7.723, 0.323, 0.94], [9.66, 1.257, 4.001]], "O": [[5.634, 1.178, 8.135], [1.501, 7.42, 7.395], [0.152, 1.918, 8.784], [3.626, 0.842, 5.639], [9.81, 5.476, 4.905], [8.456, 6.931, 9.784], [7.387, 5.516, 1.672], [8.986, 8.133, 7.143], [8.046, 3.063, 7.941], [0.879, 5.528, 2.481], [8.343, 10.808, 7.948], [1.117, 3.475, 0.567], [5.874, 4.348, 9.67], [4.807, 6.816, 5.817], [4.453, 10.375, 10.738], [0.723, 0.289, 3.833], [0.164, 9.272, 9.499], [2.762, 8.896, 4.96], [3.922, 4.975, 0.747], [3.359, 0.104, 2.477], [1.959, 5.532, 5.356], [10.109, 3.053, 2.988], [3.325, 2.109, 10.052], [9.543, 0.619, 1.943], [6.022, 8.356, 8.396], [8.708, 10.378, 4.758], [7.275, 4.408, 4.905], [2.496, 3.261, 3.302], [6.633, 10.371, 2.515], [5.83, 7.347, 0.058], [7.209, 7.526, 4.373], [1.34, 2.94, 5.77], [7.212, 5.845, 7.266], [9.534, 2.245, 5.84], [6.582, 2.884, 2.053], [10.453, 5.182, 7.525], [4.379, 8.116, 2.415], [7.798, 1.939, 10.526], [2.406, 4.529, 8.723], [4.895, 5.302, 3.422], [2.97, 7.644, 10.245], [0.451, 10.53, 6.779], [8.234, 9.443, 10.833], [1.051, 0.643, 0.576], [10.687, 8.122, 4.719], [6.678, 1.551, 5.242], [3.355, 9.882, 8.079], [9.39, 4.209, 10.609], [0.447, 6.429, 10.353], [9.197, 7.473, 2.43], [1.181, 8.665, 1.93], [4.554, 3.712, 6.332], [5.948, 9.716, 5.997]], "Zn": [[4.104, 6.935, 0.855], [5.563, 4.576, 1.765], [1.498, 9.283, 7.989], [7.974, 1.457, 6.777], [8.861, 8.661, 3.943], [2.873, 7.19, 5.997], [7.895, 3.671, 0.846], [10.532, 6.982, 6.399], [0.28, 10.343, 1.97], [5.043, 1.873, 6.362], [9.297, 2.648, 9.385], [5.24, 7.171, 3.893], [6.493, 10.243, 7.966], [1.459, 4.467, 7.026], [9.436, 9.935, 6.59], [10.832, 5.074, 0.795], [3.018, 0.769, 0.659], [0.352, 1.632, 6.776], [2.415, 4.376, 1.698], [6.676, 10.605, 4.432], [1.579, 2.957, 9.646], [5.002, 9.882, 1.668], [0.247, 0.255, 9.717], [3.996, 0.609, 9.028], [0.955, 9.635, 5.113], [9.008, 8.801, 9.117], [6.514, 2.622, 9.125], [9.829, 5.722, 9.259], [4.003, 4.032, 9.836], [4.43, 8.763, 9.539], [5.829, 5.085, 6.18], [1.117, 8.182, 0.028], [6.779, 2.855, 3.885], [1.97, 6.401, 9.065], [3.991, 9.889, 6.181], [2.802, 9.084, 3.006], [0.285, 7.261, 3.024], [10.842, 2.178, 1.395]]}}, "structure_relaxed_by_dft": {"cubic_cell_side_angstrom": 10.829, "positions_angstrom": {"In": [[0.515, 4.212, 4.168], [2.528, 1.317, 4.031], [6.834, 7.781, 6.438], [8.175, 5.764, 3.553], [7.766, 7.551, 0.849], [6.517, 6.284, 9.2], [8.765, 4.322, 6.435], [3.57, 4.422, 4.677], [7.673, 0.334, 0.931], [9.602, 1.274, 3.977]], "O": [[5.622, 1.163, 8.116], [1.488, 7.39, 7.372], [0.154, 1.914, 8.743], [3.626, 0.827, 5.626], [9.781, 5.466, 4.893], [8.436, 6.915, 9.765], [7.367, 5.481, 1.656], [8.954, 8.093, 7.106], [8.009, 3.049, 7.907], [0.893, 5.509, 2.478], [8.338, 10.76, 7.946], [1.11, 3.459, 0.572], [5.876, 4.337, 9.663], [4.79, 6.783, 5.81], [4.471, 10.362, 10.709], [0.701, 0.311, 3.82], [0.148, 9.237, 9.468], [2.757, 8.871, 4.951], [3.904, 4.966, 0.724], [3.354, 0.119, 2.479], [1.943, 5.517, 5.334], [10.037, 3.08, 2.969], [3.319, 2.114, 10.015], [9.499, 0.632, 1.926], [6.011, 8.317, 8.37], [8.685, 10.354, 4.741], [7.25, 4.385, 4.884], [2.507, 3.252, 3.289], [6.632, 10.312, 2.514], [5.804, 7.327, 0.065], [7.187, 7.493, 4.352], [1.357, 2.912, 5.728], [7.211, 5.817, 7.251], [9.506, 2.246, 5.821], [6.528, 2.836, 2.019], [10.431, 5.134, 7.503], [4.356, 8.091, 2.419], [7.785, 1.936, 10.484], [2.415, 4.52, 8.686], [4.885, 5.279, 3.395], [2.954, 7.64, 10.213], [0.457, 10.495, 6.765], [8.186, 9.425, 10.796], [1.046, 0.635, 0.563], [10.654, 8.103, 4.705], [6.662, 1.548, 5.223], [3.349, 9.847, 8.065], [9.37, 4.198, 10.575], [0.452, 6.411, 10.331], [9.171, 7.444, 2.416], [1.171, 8.646, 1.931], [4.519, 3.703, 6.335], [5.948, 9.677, 5.989]], "Zn": [[4.069, 6.92, 0.863], [5.538, 4.555, 1.729], [1.495, 9.25, 7.975], [7.947, 1.438, 6.761], [8.833, 8.634, 3.928], [2.86, 7.169, 5.982], [7.858, 3.662, 0.826], [10.504, 6.944, 6.373], [0.272, 10.322, 1.966], [5.032, 1.868, 6.352], [9.278, 2.657, 9.337], [5.223, 7.148, 3.88], [6.482, 10.205, 7.967], [1.468, 4.44, 6.998], [9.415, 9.896, 6.562], [10.79, 5.062, 0.806], [3.012, 0.773, 0.657], [0.355, 1.624, 6.752], [2.419, 4.348, 1.685], [6.653, 10.565, 4.422], [1.564, 2.963, 9.612], [4.983, 9.857, 1.681], [0.215, 0.257, 9.687], [3.962, 0.614, 8.991], [0.953, 9.614, 5.094], [8.974, 8.782, 9.081], [6.491, 2.608, 9.099], [9.807, 5.716, 9.224], [4.001, 4.02, 9.791], [4.438, 8.735, 9.528], [5.822, 5.047, 6.185], [1.106, 8.17, 0.034], [6.732, 2.85, 3.854], [1.966, 6.383, 9.044], [3.997, 9.844, 6.17], [2.783, 9.066, 3.002], [0.292, 7.236, 3.02], [10.769, 2.177, 1.368]]}}, "run_times": ["r²SCAN response to a field in our DFT code, 4 runs (99 to 101 atoms): 28 to 33 s each on one H100."]}